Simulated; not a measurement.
{"property": "binding energies and charge levels of a defect pair", "host": "Hf₀.₅Zr₀.₅O₂ in hafnia's polar orthorhombic form, with Hf and Zr in alternate (001) planes", "formula": "HfZrO4", "space_group": "Pc", "defect": "Sr on a site of Hf next to Ta on a site of Hf", "symbol": "Sr_Hf–Ta_Hf", "method": "The defects' values and the gaps are calculated by DFT, and not measured. The main ones are the hybrid HSE06's, with PBE0's and r²SCAN's beside them where those were obtained. The program is the DFT code, a plane-wave PAW code, at 420 eV, with one mean-value k-point in each supercell. In every functional the cell is held at r²SCAN's lattice, and the host's sites and the distances between them are r²SCAN's. At each charge r²SCAN relaxed many starts in the small cell (sites, bonds made or broken, spins and random moves), and the best of those in the main cell. HSE06 then relaxed the best few at the charges that might be stable, with further starts where a carrier might settle on one atom. PBE0, whose gap is wider, relaxed HSE06's lowest states again. Charged cells have Kumagai and Oba's correction (Phys. Rev. B 89, 195205), by our own code, with the static permittivity. Band edges are the perfect crystal's in the same functional, a hybrid's from a coarse mesh plus r²SCAN's change to a fine one, and they aren't shifted to the measured gap. As a check of the size, r²SCAN's lowest structures were relaxed again in the large cell. There is no spin–orbit coupling, dispersion term or vibrational energy. Each run's spin is collinear and fixed. Open shells with no net spin were tried only on dangling bonds in a covalent crystal, or where some moments had turned over by themselves. Holes on separate anions were mostly tried only with parallel spins, so their net spin is undecided.", "known_error": "Against 60 measured levels of pairs, most of them in Si and none a deep one in an oxide, this method's HSE06 missed by 0.09 eV on average and by at most 0.42, so close levels or spins may be in the wrong order, and 14 of the 60 came out metastable or at or beyond a band's edge. Against 18 measured binding energies HSE06 missed by 0.21 eV on average and by at most 0.74, nearly always binding too strongly. Other functionals' values weren't checked against measurements. Levels in wide-gap oxides and nitrides are probably less sure, since they move with the share of exact exchange. The large cell moved about 95% of r²SCAN's levels and bindings by 0.09 eV or less, though it tends to move a layered host's further. Searching 61 defects again, with three times the random moves, found a lower state in HSE06 for 5 of them, by 0.2 to 0.5 eV, and at 7 of 183 stable charges.", "definitions": "The two parts are nearest neighbours of their kinds of site, and an interstitial lies beside its partner or on an atom beside it. A binding energy is the separate parts' energy less the pair's, so it's positive where they attract. At a fixed charge the parts share it in the cheapest way that their counted states allow, which may leave a hole (h⁺) or an electron (e⁻) to the crystal. At a given Fermi level each has its own stable charge, and electrons come and go at that level. A neutral defect is the lowest of its neutral state and its charged ones with their carriers given to the crystal, at the band's edge or self-trapped. Each charge has the lowest sites, shape and spin that were found for it, so a level may join states on unlike sites. Levels are thermodynamic. Stable charges, structures and unlabelled values are HSE06's. A level at or just beyond an edge is of a localised state, and may lie inside the real gap, above all where HSE06's is too narrow. Another functional's values are for the same charges, from its own valence band, and may lie outside its own gap. They're left out where no such state was obtained in it, or its lowest isn't counted. A state isn't counted if a carrier has over 30% of its weight spread on the far half of the atoms, so shallow, hydrogen-like levels are missing, and such a donor or acceptor shows as charged across the gap. Nor is one in which the host breaks down at an extreme charge, by joining its anions with more holes than the parts bring or by further atoms leaving their sites, though most that have a milder charge's shape do count, as do most pairs with v_O at +2. Such states weren't searched in full. A state's energy is its cell's less the perfect cell's, with its electrons exchanged at the valence band's top and no reservoir for its atoms. Its nearest atoms are in Å from its middle. An atom's moment is the spin in its share of the cell, which can be a neighbour's dangling bond's. A small v is a vacancy.", "notes_with_values_in_HSE06_unless_they_name_another_method": ["At charges of +5 and above the search is much less sure in this polar host. In HSE06, like defects in polar HfO₂ and Hf₀.₅Zr₀.₅O₂ differed there by up to 2 eV.", "Some of these results are doubtful; see the notes after them."], "band_gap_eV": {"HSE06": 5.58, "PBE0": 6.35, "r2SCAN": 4.47}, "binding_energies": {"at_fixed_charge": [{"reaction": "Sr_Hf(+1) + Ta_Hf(+1) → Sr_Hf–Ta_Hf(+2)", "binding_eV": {"HSE06": 0.13, "PBE0": 0.13, "r2SCAN": 0.13, "r2SCAN_in_the_large_cell": 0.13}}, {"reaction": "Sr_Hf(0) + Ta_Hf(+1) → Sr_Hf–Ta_Hf(+1)", "binding_eV": {"HSE06": 0.26, "PBE0": 0.26, "r2SCAN": 0.25, "r2SCAN_in_the_large_cell": 0.24}}, {"reaction": "Sr_Hf(-2) + Ta_Hf(+1) → Sr_Hf–Ta_Hf(-1)", "binding_eV": {"HSE06": 0.47, "PBE0": 0.47, "r2SCAN": 0.45, "r2SCAN_in_the_large_cell": 0.46}}, {"reaction": "Sr_Hf(-2) + Ta_Hf(0) → Sr_Hf–Ta_Hf(-2)", "binding_eV": {"HSE06": 0.1, "PBE0": 0.1, "r2SCAN": 0.11, "r2SCAN_in_the_large_cell": 0.11}}, {"reaction": "Sr_Hf(-2) + Ta_Hf(-1) → Sr_Hf–Ta_Hf(-3)", "binding_eV": {"HSE06": -0.1, "PBE0": -0.1, "r2SCAN": -0.08, "r2SCAN_in_the_large_cell": -0.08}}, {"reaction": "Sr_Hf(-2) + Ta_Hf(-3) → Sr_Hf–Ta_Hf(-5)", "binding_eV": {"HSE06": -0.62, "PBE0": -0.61, "r2SCAN": -0.57, "r2SCAN_in_the_large_cell": -0.61}}, {"reaction": "Sr_Hf(-2) + Ta_Hf(-4) → Sr_Hf–Ta_Hf(-6)", "binding_eV": {"HSE06": -0.72, "PBE0": -0.72}}], "by_fermi_level_in_HSE06": [{"fermi_level": "the host's own trapped hole's", "reaction": "Sr_Hf(+2) + Ta_Hf(+1) + e⁻ → Sr_Hf–Ta_Hf(+2)", "doubt": "Undecided, since in HSE06 it would move by -0.6 eV with the rearranged states that aren't counted.", "binding_eV": {"HSE06": -0.12}}, {"fermi_level": "mid-gap", "reaction": "Sr_Hf(-2) + Ta_Hf(+1) → Sr_Hf–Ta_Hf(-1)", "binding_eV": {"HSE06": 0.47}}, {"fermi_level": "the conduction band's bottom", "reaction": "Sr_Hf(-2) + Ta_Hf(-4) → Sr_Hf–Ta_Hf(-6)", "binding_eV": {"HSE06": -0.72}}], "between_neutral_defects_in_HSE06": {"binding_eV": {"HSE06": 3.63}, "with_their_carriers_in_the_crystal": []}}, "stable_charges_in_HSE06": [2, 1, -1, -2, -3, -5, -6], "charge_transition_levels": [{"transition": "(+2/+1)", "above_valence_band_eV": {"HSE06": 0.56, "PBE0": 0.94, "r2SCAN": -0.07, "r2SCAN_in_the_large_cell": -0.06}, "below_conduction_band_in_HSE06_eV": 5.02}, {"transition": "(+1/-1)", "above_valence_band_eV": {"HSE06": 1.08, "PBE0": 1.47, "r2SCAN": 0.26, "r2SCAN_in_the_large_cell": 0.26}, "below_conduction_band_in_HSE06_eV": 4.5}, {"transition": "(-1/-2)", "above_valence_band_eV": {"HSE06": 5.01, "PBE0": 5.4, "r2SCAN": 4.28, "r2SCAN_in_the_large_cell": 4.29}, "below_conduction_band_in_HSE06_eV": 0.58}, {"transition": "(-2/-3)", "above_valence_band_eV": {"HSE06": 5.28, "PBE0": 5.68, "r2SCAN": 4.41, "r2SCAN_in_the_large_cell": 4.41}, "below_conduction_band_in_HSE06_eV": 0.3}, {"transition": "(-3/-5)", "above_valence_band_eV": {"HSE06": 5.4, "PBE0": 5.79, "r2SCAN": 4.59, "r2SCAN_in_the_large_cell": 4.59}, "below_conduction_band_in_HSE06_eV": 0.18}, {"transition": "(-5/-6)", "above_valence_band_eV": {"HSE06": 5.54, "PBE0": 5.94}, "below_conduction_band_in_HSE06_eV": 0.05}], "levels_of_metastable_charges_between": [{"transition": "(+1/0)", "above_valence_band_eV": {"HSE06": 1.27, "r2SCAN": 0.26}, "below_conduction_band_in_HSE06_eV": 4.31}, {"transition": "(0/-1)", "above_valence_band_eV": {"HSE06": 0.9, "r2SCAN": 0.26}, "below_conduction_band_in_HSE06_eV": 4.68}, {"transition": "(-3/-4)", "above_valence_band_eV": {"HSE06": 5.45, "r2SCAN": 4.67}, "below_conduction_band_in_HSE06_eV": 0.13}, {"transition": "(-4/-5)", "above_valence_band_eV": {"HSE06": 5.35, "r2SCAN": 4.52}, "below_conduction_band_in_HSE06_eV": 0.23}], "parts_alone": {"Sr_Hf": {"stable_charges_in_HSE06": [2, 1, 0, -2], "charge_transition_levels": [{"transition": "(+2/+1)", "above_valence_band_eV": {"HSE06": 0.59, "PBE0": 0.97, "r2SCAN": 0.0, "r2SCAN_in_the_large_cell": 0.0}, "below_conduction_band_in_HSE06_eV": 4.99}, {"transition": "(+1/0)", "above_valence_band_eV": {"HSE06": 0.7, "PBE0": 1.08, "r2SCAN": 0.04, "r2SCAN_in_the_large_cell": 0.05}, "below_conduction_band_in_HSE06_eV": 4.89}, {"transition": "(0/-2)", "above_valence_band_eV": {"HSE06": 1.19, "PBE0": 1.57, "r2SCAN": 0.36, "r2SCAN_in_the_large_cell": 0.37}, "below_conduction_band_in_HSE06_eV": 4.4}], "levels_of_metastable_charges_between": [{"transition": "(0/-1)", "above_valence_band_eV": {"HSE06": 1.37, "PBE0": 1.74, "r2SCAN": 0.36, "r2SCAN_in_the_large_cell": 0.36}, "below_conduction_band_in_HSE06_eV": 4.22}, {"transition": "(-1/-2)", "above_valence_band_eV": {"HSE06": 1.01, "PBE0": 1.39, "r2SCAN": 0.37, "r2SCAN_in_the_large_cell": 0.39}, "below_conduction_band_in_HSE06_eV": 4.57}]}, "Ta_Hf": {"stable_charges_in_HSE06": [1, 0, -1, -3, -4], "charge_transition_levels": [{"transition": "(+1/0)", "above_valence_band_eV": {"HSE06": 4.64, "PBE0": 5.03, "r2SCAN": 3.94, "r2SCAN_in_the_large_cell": 3.94}, "below_conduction_band_in_HSE06_eV": 0.94}, {"transition": "(0/-1)", "above_valence_band_eV": {"HSE06": 5.07, "PBE0": 5.48, "r2SCAN": 4.22, "r2SCAN_in_the_large_cell": 4.22}, "below_conduction_band_in_HSE06_eV": 0.51}, {"transition": "(-1/-3)", "above_valence_band_eV": {"HSE06": 5.14, "PBE0": 5.54, "r2SCAN": 4.35, "r2SCAN_in_the_large_cell": 4.33}, "below_conduction_band_in_HSE06_eV": 0.44}, {"transition": "(-3/-4)", "above_valence_band_eV": {"HSE06": 5.43, "PBE0": 5.83, "r2SCAN": 4.63, "r2SCAN_in_the_large_cell": 4.66}, "below_conduction_band_in_HSE06_eV": 0.15}], "levels_of_metastable_charges_between": [{"transition": "(-1/-2)", "above_valence_band_eV": {"HSE06": 5.23, "PBE0": 5.63, "r2SCAN": 4.44, "r2SCAN_in_the_large_cell": 4.39}, "below_conduction_band_in_HSE06_eV": 0.35}, {"transition": "(-2/-3)", "above_valence_band_eV": {"HSE06": 5.06, "PBE0": 5.45, "r2SCAN": 4.26, "r2SCAN_in_the_large_cell": 4.26}, "below_conduction_band_in_HSE06_eV": 0.53}]}}, "states": [{"method": "HSE06", "charge": 2, "stable_for_fermi_levels_eV": [0.0, 0.56], "net_spin_μB": 1, "structure": "One Sr lies on a 7-fold site of Hf, with 8 O at 2.32 to 2.76 Å. One Ta lies on a 7-fold site of Hf, with 7 O at 1.86 to 2.24 Å. Those two atoms are 3.77 Å apart. Of the host's other atoms, these have drawn together: O–O from 2.54 to 1.45 Å, O–Hf from 3.45 to 2.82 Å and Hf–O from 3.28 to 2.29 Å. Its largest moments, in μB, are 0.51 on O and 0.46 on O.", "energy_eV": {"HSE06": 17969.335}, "of_which_Kumagai_Oba_correction_eV": -0.064, "nearest_atoms": ["Sr -1.42 -1.24 0.03", "Ta 1.42 1.24 -0.03", "O 0.60 -0.25 -0.79", "O 1.86 0.22 1.66", "O 2.38 2.55 -1.24", "O 3.14 0.29 -0.66", "O 0.02 2.13 1.23", "O 2.61 2.58 1.24", "O -0.17 2.21 -1.28", "O -2.76 -2.58 1.36", "O -2.94 -2.55 -1.35", "O 0.03 -2.82 1.33", "O -0.09 -2.88 -1.32", "O -0.68 -0.49 2.47", "O -2.49 1.06 -0.83", "O -3.15 0.07 1.75", "O 0.47 -0.44 4.33"], "next_state_found": {"method": "HSE06", "higher_by_eV": {"HSE06": 0.03}, "net_spin_μB": 1, "structure": "One Sr lies on a 7-fold site of Hf, with 8 O at 2.34 to 2.80 Å. One Ta lies on a 7-fold site of Hf, with 7 O at 1.85 to 2.21 Å. Those two atoms are 3.76 Å apart. Of the host's other atoms, these have drawn together: O–O from 2.54 to 1.45 Å and Hf–O from 3.28 to 2.27 Å. Its largest moments, in μB, are 0.71 on O and 0.24 on O."}}, {"method": "HSE06", "charge": 1, "stable_for_fermi_levels_eV": [0.56, 1.08], "net_spin_μB": 0, "structure": "One Sr lies on a 7-fold site of Hf, with 8 O at 2.33 to 2.87 Å. One Ta lies on a 7-fold site of Hf, with 7 O at 1.85 to 2.26 Å. Those two atoms are 3.77 Å apart. Of the host's other atoms, these have drawn together: O–O from 2.54 to 1.45 Å and Hf–O from 3.28 to 2.31 Å.", "energy_eV": {"HSE06": 17969.895}, "of_which_Kumagai_Oba_correction_eV": -0.101, "nearest_atoms": ["Sr -1.42 -1.24 0.01", "Ta 1.42 1.24 -0.01", "O 0.62 -0.24 -0.79", "O 1.89 0.25 1.69", "O 2.37 2.54 -1.23", "O 3.15 0.30 -0.65", "O 0.06 2.19 1.22", "O 2.63 2.59 1.25", "O -0.19 2.21 -1.27", "O -2.78 -2.57 1.36", "O -0.66 -0.39 2.13", "O -2.96 -2.57 -1.35", "O -0.09 -2.88 -1.32", "O 0.01 -2.85 1.35", "O -2.51 1.06 -0.82", "O -3.24 0.09 1.79"], "next_state_found": {"method": "HSE06", "higher_by_eV": {"HSE06": 0.05}, "net_spin_μB": 0, "structure": "One Sr lies on a 7-fold site of Hf, with 8 O at 2.33 to 2.86 Å. One Ta lies on a 7-fold site of Hf, with 7 O at 1.96 to 2.18 Å. Those two atoms are 3.73 Å apart. Of the host's other atoms, these have drawn together: O–O from 2.54 to 1.45 Å and Hf–O from 3.28 to 2.31 Å."}}, {"method": "HSE06", "charge": 0, "stable_for_fermi_levels_eV": null, "net_spin_μB": 1, "structure": "One Sr lies on a 7-fold site of Hf, with 8 O at 2.32 to 3.05 Å. One Ta lies on a 7-fold site of Hf, with 7 O at 1.85 to 2.28 Å. Those two atoms are 3.79 Å apart. Its largest moments, in μB, are 0.60 on O and 0.36 on O.", "energy_eV": {"HSE06": 17971.165}, "of_which_Kumagai_Oba_correction_eV": 0}, {"method": "HSE06", "charge": -1, "stable_for_fermi_levels_eV": [1.08, 5.01], "net_spin_μB": 0, "structure": "One Sr lies on a 7-fold site of Hf, with 8 O at 2.26 to 3.07 Å. One Ta lies on a 7-fold site of Hf, with 7 O at 1.85 to 2.26 Å. Those two atoms are 3.80 Å apart.", "energy_eV": {"HSE06": 17972.065}, "of_which_Kumagai_Oba_correction_eV": 0.226, "nearest_atoms": ["Sr -1.37 -1.32 0.03", "Ta 1.37 1.32 -0.03", "O 0.62 -0.17 -0.82", "O 2.33 2.62 -1.25", "O 1.84 0.32 1.68", "O 0.02 2.26 1.20", "O 3.12 0.38 -0.66", "O 2.60 2.66 1.23", "O -2.31 0.51 -0.90", "O -0.24 2.31 -1.27", "O -2.82 -2.52 1.37", "O -0.70 -0.36 2.14", "O -0.09 -2.86 -1.36", "O 0.03 -2.83 1.36", "O -3.01 -2.53 -1.35"], "next_state_found": {"method": "HSE06", "higher_by_eV": {"HSE06": 0.05}, "net_spin_μB": 0, "structure": "One Sr lies on a 7-fold site of Hf, with 8 O at 2.26 to 3.09 Å. One Ta lies on a 7-fold site of Hf, with 7 O at 1.96 to 2.19 Å. Those two atoms are 3.59 Å apart."}}, {"method": "HSE06", "charge": -2, "stable_for_fermi_levels_eV": [5.01, 5.28], "net_spin_μB": 1, "structure": "One Ta lies on a 7-fold site of Hf, with 7 O at 2.02 to 2.32 Å. One Sr lies on a 7-fold site of Hf, with 8 O at 2.26 to 3.08 Å. Those two atoms are 3.51 Å apart. Its largest moments, in μB, are 0.67 on Ta.", "energy_eV": {"HSE06": 17977.07}, "of_which_Kumagai_Oba_correction_eV": 0.579, "nearest_atoms": ["Ta -1.27 -1.22 0.01", "Sr 1.27 1.22 -0.01", "O -0.38 -0.03 -1.37", "O -2.19 -2.85 -0.79", "O -0.77 -2.27 1.70", "O -2.72 -0.27 1.25", "O -0.20 0.05 1.36", "O 0.45 -2.24 -0.76", "O 0.33 3.06 -0.92", "O -2.91 -0.20 -1.28", "O 3.22 2.28 -0.91", "O 1.94 2.19 2.11", "O 2.54 -0.35 -1.39", "O 2.66 -0.29 1.34"]}, {"method": "HSE06", "charge": -3, "stable_for_fermi_levels_eV": [5.28, 5.4], "net_spin_μB": 0, "structure": "One Sr lies on a 7-fold site of Hf, with 8 O at 2.33 to 3.13 Å. One Ta lies on a 7-fold site of Hf, with 7 O at 1.98 to 2.63 Å. Those two atoms are 3.43 Å apart. Of the host's other atoms, these have drawn together: O–Zr from 3.23 to 2.31 Å.", "energy_eV": {"HSE06": 17982.349}, "of_which_Kumagai_Oba_correction_eV": 1.011, "nearest_atoms": ["Sr 1.16 1.27 -0.04", "Ta -1.16 -1.27 0.04", "O -0.92 -0.27 1.73", "O -0.15 -0.15 -1.34", "O -0.36 -2.65 -1.32", "O -2.34 0.35 -0.62", "O -0.30 -2.85 1.23", "O -2.78 -2.24 1.15", "O -0.32 2.51 1.29", "O 3.08 0.27 -0.98", "O 1.80 0.39 2.09", "O 2.53 2.85 1.29", "O 2.41 2.88 -1.43", "O -0.49 2.57 -1.42", "O -3.05 -2.36 -1.42"], "next_state_found": {"method": "HSE06", "higher_by_eV": {"HSE06": 0.09}, "net_spin_μB": 2, "structure": "One Sr lies on a 7-fold site of Hf, with 8 O at 2.30 to 2.98 Å. One Ta lies on a 7-fold site of Hf, with 7 O at 2.10 to 2.31 Å. Those two atoms are 3.60 Å apart. Of the host's other atoms, these have drawn together: O–Zr from 3.23 to 2.35 Å. Its largest moments, in μB, are 1.19 on Ta and 0.10 on O."}}, {"method": "HSE06", "charge": -4, "stable_for_fermi_levels_eV": null, "net_spin_μB": 1, "structure": "One Sr lies on a 7-fold site of Hf, with 8 O at 2.26 to 3.12 Å. One Ta lies 0.55 Å from a 7-fold site of Hf, with 6 O at 2.04 to 2.46 Å. Those two atoms are 3.44 Å apart. Of the host's other atoms, these have drawn together: Zr–O from 3.23 to 2.45 Å. Its largest moments, in μB, are 0.58 on Ta.", "energy_eV": {"HSE06": 17987.8}, "of_which_Kumagai_Oba_correction_eV": 1.625}, {"method": "HSE06", "charge": -5, "stable_for_fermi_levels_eV": [5.4, 5.54], "net_spin_μB": 0, "structure": "One Sr lies on a 7-fold site of Hf, with 8 O at 2.27 to 3.11 Å. One Ta lies 0.67 Å from a 7-fold site of Hf, with 5 O at 1.97 to 2.23 Å. Those two atoms are 3.59 Å apart. Of the host's other atoms, these have drawn together: O–Hf from 3.45 to 2.55 Å.", "energy_eV": {"HSE06": 17993.15}, "of_which_Kumagai_Oba_correction_eV": 2.326, "nearest_atoms": ["Sr -1.43 -1.07 -0.18", "Ta 1.43 1.07 0.18", "O 0.39 0.12 -1.21", "O 2.90 0.59 -1.13", "O 1.49 0.89 2.33", "O 2.44 2.84 0.96", "O -0.19 2.39 0.96", "O -2.43 0.74 -1.11", "O -2.95 -2.27 1.13", "O -0.93 -0.22 2.05", "O -0.22 -2.64 -1.60", "O -0.13 -2.67 1.12", "O -3.10 -2.28 -1.58", "O 2.43 3.07 -1.64"], "next_state_found": {"method": "HSE06", "higher_by_eV": {"HSE06": 0.08}, "net_spin_μB": 0, "structure": "One Sr lies on a 7-fold site of Hf, with 8 O at 2.26 to 3.13 Å. One Ta lies 0.60 Å from a 7-fold site of Hf, with 6 O at 2.09 to 2.39 Å and 1 Hf at 2.94 Å. Those two atoms are 3.54 Å apart. Of the host's other atoms, these have drawn together: O–Hf from 3.45 to 2.79 Å and Zr–O from 3.23 to 2.51 Å."}}, {"method": "HSE06", "charge": -6, "stable_for_fermi_levels_eV": [5.54, 5.58], "net_spin_μB": 1, "structure": "One Sr lies on a 7-fold site of Hf, with 8 O at 2.27 to 3.09 Å. One Ta lies 0.67 Å from a 7-fold site of Hf, with 6 O at 2.04 to 2.75 Å and 1 Hf at 2.93 Å. Those two atoms are 3.55 Å apart. Of the host's other atoms, these have drawn together: O–Hf from 3.45 to 2.80 Å and O–Hf from 3.45 to 2.59 Å. Its largest moments, in μB, are 0.62 on Ta.", "energy_eV": {"HSE06": 17998.687}, "of_which_Kumagai_Oba_correction_eV": 3.147, "nearest_atoms": ["Sr -1.43 -1.05 -0.15", "Ta 1.43 1.05 0.15", "O 0.32 0.16 -1.31", "O 2.81 0.41 -1.31", "O 1.45 0.86 2.28", "O 2.34 2.90 1.00", "O -2.50 0.70 -1.13", "O -0.31 2.37 0.97", "O -2.99 -2.29 1.11", "O -0.19 -2.71 1.11", "O -0.28 -2.65 -1.59", "O -1.04 -0.32 2.17", "O -3.13 -2.30 -1.59", "O 2.33 2.96 -1.61", "Hf 3.59 -0.93 0.00", "Zr 3.42 1.48 2.31"], "next_state_found": {"method": "HSE06", "higher_by_eV": {"HSE06": 0.06}, "net_spin_μB": 1, "structure": "One Ta lies 0.61 Å from a 7-fold site of Hf, with 6 O at 2.11 to 2.39 Å. One Sr lies on a 7-fold site of Hf, with 8 O at 2.27 to 3.11 Å. Those two atoms are 3.60 Å apart. Of the host's other atoms, these have drawn together: O–Hf from 3.45 to 2.78 Å, Zr–O from 3.23 to 2.44 Å and O–Zr from 3.23 to 2.55 Å. Its largest moments, in μB, are 0.68 on Ta."}}, {"method": "HSE06", "charge": -7, "stable_for_fermi_levels_eV": null, "net_spin_μB": 0, "structure": "One Sr lies on a 7-fold site of Hf, with 7 O at 2.32 to 2.58 Å. One Ta lies 0.51 Å from a 7-fold site of Hf, with 6 O at 2.02 to 2.26 Å and 1 Zr at 2.70 Å. Those two atoms are 3.93 Å apart. Of the host's other atoms, these have drawn together: Zr–O from 3.23 to 2.22 Å.", "energy_eV": {"HSE06": 18005.428}, "of_which_Kumagai_Oba_correction_eV": 4.079}], "search": {"charges_tried": [-7, -6, -5, -4, -3, -2, -1, 0, 1, 2], "r2SCAN_relaxations_in_the_small_cell": 539, "r2SCAN_relaxations_in_the_main_cell": 80, "HSE06_relaxations": 58}, "host_crystal": {"lattice": "relaxed in r²SCAN", "primitive_cell_Å": ["0.0000 5.0513 0.0000", "-0.0078 0.0000 5.0786", "5.2656 0.0000 -0.0080"], "atoms_Å": ["Hf 0.1747 1.1744 0.0010", "Zr 5.1052 3.8692 2.5347", "Zr 2.4724 1.1821 2.5387", "Hf 2.8075 3.8769 -0.0031", "O 0.6838 2.1651 1.8207", "O 4.5383 2.8609 4.3656", "O 1.9054 2.1904 4.3696", "O 3.3166 2.8862 1.8166", "O 1.2180 4.8622 3.8199", "O 4.0558 0.1906 1.2611", "O 1.4230 4.8608 1.2651", "O 3.8508 0.1891 3.8159"], "static_permittivity_in_r2SCAN_xx_yy_zz": [20.5, 25.8, 24.5], "supercells": {"small": {"atoms": 96, "nearest_image_Å": 10.5}, "main": {"atoms": 144, "nearest_image_Å": 12.5, "matrix": [[-2, 1, -1], [1, -2, -1], [-1, -2, 1]], "k_point": [0.188, 0.187, -0.25]}, "large": {"atoms": 312, "nearest_image_Å": 16}}}, "notes_on_the_results": {"notes_with_values_in_HSE06_unless_they_name_another_method": ["Sr_Hf–Ta_Hf(+2) has more bonds between the host's anions than at -1, so its further holes may be held by the rearranged host as much as by the defect.", "Sr_Hf–Ta_Hf(+1) has more bonds between the host's anions than at -1, so its further holes may be held by the rearranged host as much as by the defect.", "Sr_Hf–Ta_Hf(-3) has another spin within 0.1 eV, so its spin is undecided.", "Sr_Hf–Ta_Hf(-5) has more electrons than such parts usually hold, near the conduction band, so some may be the host's own.", "Sr_Hf–Ta_Hf(-5) fits a point charge poorly, so its correction may be off by 0.2 eV, by a rough estimate.", "Sr_Hf–Ta_Hf(-6) is metastable: in r²SCAN the same atoms are 0.35 eV lower as another defect, which isn't counted and wasn't itself searched. There: One Ta lies 0.55 Å from a 7-fold site of Hf, with 6 O at 2.09 to 2.45 Å. One Zr lies 0.41 Å from a 7-fold site of Hf, with 7 O at 2.06 to 2.69 Å. One Sr lies on a 7-fold site of Zr, with 8 O at 2.28 to 3.00 Å. Of the host's other atoms, these have drawn together: O–Zr from 3.23 to 2.48 Å, O–Zr from 3.23 to 2.53 Å and O–Hf from 3.45 to 2.74 Å. Its largest moments, in μB, are 0.63 on Ta.", "Sr_Hf–Ta_Hf(-6) has more electrons than such parts usually hold, near the conduction band, so some may be the host's own.", "Sr_Hf–Ta_Hf(-6) has a charge correction of 3.1 eV, so its energy is less sure.", "Sr_Hf–Ta_Hf(-6) fits a point charge poorly, so its correction may be off by 0.2 eV, by a rough estimate.", "Sr_Hf(+2) has more bonds between the host's anions than at -2, so its further holes may be held by the rearranged host as much as by the defect.", "Sr_Hf(+1) has more bonds between the host's anions than at -2, so its further holes may be held by the rearranged host as much as by the defect.", "Sr_Hf(+2) has a state in which atoms of the host have joined or left their sites to take the further holes, which isn't counted. It would lie under the less positive charges for a Fermi level below 0.96 eV. The state that is given lies 0.63 eV above it.", "Ta_Hf(-3) has more electrons than such parts usually hold, near the conduction band, so some may be the host's own.", "Ta_Hf(-4) has more electrons than such parts usually hold, near the conduction band, so some may be the host's own.", "In HSE06 the host traps a hole by itself, 0.34 eV from the band's edge, so a further one that a defect holds no more than 0.05 eV deeper isn't counted."]}, "run_times": ["search of many r²SCAN relaxations, four at a time, in the small cell, 14 runs (96 atoms): 1,540 to 3,577 s each on 16 vCPUs (AMD EPYC).", "r²SCAN relaxation, in the main cell, 81 runs: 61 to 544 s each on 8 vCPUs (AMD EPYC, Intel Xeon).", "HSE06 band edges, in the primitive cell (12 atoms): 27 s on 32 vCPUs (AMD EPYC).", "r²SCAN band edges, in the primitive cell, 2 runs (12 atoms): 9 to 48 s each on 32 vCPUs (AMD EPYC).", "HSE06 relaxation, in the main cell, 59 runs: 7 to 31 s each on one H100.", "r²SCAN relaxation, in the large cell: 78 s on 32 vCPUs (AMD EPYC).", "r²SCAN relaxation, in the large cell, 7 runs: 7 to 18 s each on one H100.", "PBE0 relaxation, in the main cell, 8 runs: 6 to 11 s each on one H100.", "PBE0 band edges, in the primitive cell (12 atoms): 24 s on 32 vCPUs (AMD EPYC)."]}